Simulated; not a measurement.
{"formula": "TiSnO3", "space_group": "I4/m", "property": "electric field gradients and quadrupole couplings", "method": {"name": "r²SCAN+rVV10", "program": "dft", "known_error": "In our tests on 74 crystals, 83 quadrupole couplings of various elements lay typically 10% from the measured ones, and within 25% four times in five, though small ones can be far off."}, "notes": ["The gradients are for atoms at rest. Vzz is the tensor's principal value of largest size. A coupling is the size of eQVzz/h, for the isotope's tabulated quadrupole moment Q (Stone, IAEA, INDC(NDS)-0833, 2021). A site's number counts its element's sites in the structure's order.", "Spin–orbit coupling is left out, which can move the gradients at and beside Sn. In our tests it moved some heavy elements' by next to nothing, and Bi's in Bi₂Se₃ by over half.", "The remaining notes are on the crystal's structure and ground state.", "The gap in r²SCAN+rVV10 is typically 20 to 30% too narrow, by our tests."], "caution": "Some of these results are doubtful; see the notes after them.", "values": {"sites": {"Ti": {"Vzz_1e21_V_per_m2": 2.45, "asymmetry": 0.05, "Vzz_axis": "at right angles to c", "isotope": "49Ti", "quadrupole_coupling_size_MHz": 14.6, "highest_NQR_line_MHz": 3.13}, "Sn": {"Vzz_1e21_V_per_m2": -25.3, "asymmetry": 0.33}, "O1": {"Vzz_1e21_V_per_m2": 3.93, "asymmetry": 0.84, "isotope": "17O", "quadrupole_coupling_size_MHz": 2.43, "highest_NQR_line_MHz": 0.66}, "O2": {"Vzz_1e21_V_per_m2": -2.42, "asymmetry": 0.4, "isotope": "17O", "quadrupole_coupling_size_MHz": 1.5, "highest_NQR_line_MHz": 0.436}, "O3": {"Vzz_1e21_V_per_m2": 3.06, "asymmetry": 0.04, "isotope": "17O", "quadrupole_coupling_size_MHz": 1.89, "highest_NQR_line_MHz": 0.568}}}, "structure": {"cell": {"a": 12.272, "c": 3.739}, "sites": [["Ti", "8h", 0.0366, 0.3563, 0], ["Sn", "8h", 0.3261, 0.3611, 0], ["O", "8h", 0.0541, 0.7581, 0], ["O", "8h", 0.1055, 0.5233, 0], ["O", "8h", 0.1697, 0.2898, 0]], "relaxed_in": "r²SCAN+rVV10", "starting_structure": "a guess, made by putting other elements into another crystal's structure, and relaxing or resizing it with learned potentials"}, "ground_state": {"method": "r²SCAN+rVV10", "program": "dft", "energy_above_hull_meV_per_atom": 55, "magnetic_order": "none"}, "notes_on_the_results": {"notes": ["Among the atoms of Ti, Vzz lies along 2 different directions.", "Where the asymmetry is near 1, Vzz's sign and axis say little.", "The remaining notes are on the crystal's structure and ground state.", "Another structure of this formula, one from the Materials Project in space group R-3, lies 28 meV per atom below the crystal."]}, "run_times": {"this_property": ["r²SCAN+rVV10 single point with electric field gradients (20 atoms, 135 k-points): 10 s on 16 vCPUs (AMD EPYC)."]}}